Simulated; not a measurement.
{"material": "amorphous Ti₉₂Nb₈ oxide", "nominal_atomic_percent": {"Nb": 2.63, "O": 67.11, "Ti": 30.26}, "how_its_cells_were_made": "The learned potential PET-MAD-S 1.6 cooled 6 melts of about 100 atoms (starting temperature 2900 to 3000 K) at 63 to 67 K/ps, with its pressure corrected to DFT's, to 45% of their starting temperature, and then to 300 K in a few ps. VASP, in r²SCAN+rVV10 without spin, then relaxed each glass's atoms and volume at 0 K. Springs kept the hot anions from pairing. So fast a quench leaves more disorder than a real glass has, and the composition may really crystallise or unmix.", "cell": "Number 4 of 6. One cell's values scatter about the glass's.", "atoms_in_the_cell": {"Nb": 2, "O": 67, "Ti": 31}, "structure": {"method": "A learned potential's quench, last relaxed in r²SCAN+rVV10 by our DFT code.", "cubic_cell_side_angstrom": 10.529, "positions_angstrom": {"Nb": [[9.42, 7.65, 0.57], [6.91, 4.26, 4.84]], "O": [[7.52, 2.35, 0.43], [9.63, 6.59, 2.05], [8.88, 2.11, 8.31], [5.38, 8.47, 9.39], [8.76, 8.18, 5.82], [7.6, 10.49, 7.3], [8.94, 0.16, 5.01], [1.56, 9.21, 8.88], [0.98, 3.78, 8.66], [3.0, 4.64, 10.04], [9.39, 8.98, 8.93], [4.04, 3.66, 7.35], [7.02, 6.0, 5.52], [2.9, 7.24, 10.0], [7.52, 5.85, 0.34], [8.9, 4.05, 1.63], [9.27, 4.66, 7.02], [1.57, 1.45, 9.56], [8.62, 3.66, 4.47], [7.6, 8.11, 10.52], [1.79, 7.04, 4.3], [0.26, 9.01, 0.88], [6.42, 10.02, 4.37], [3.9, 5.28, 2.66], [5.33, 3.33, 0.99], [0.55, 3.85, 3.46], [3.09, 9.79, 0.19], [1.53, 4.35, 5.86], [1.57, 5.61, 1.41], [8.52, 9.55, 1.84], [4.12, 10.3, 8.16], [7.22, 10.47, 9.76], [5.4, 0.37, 0.87], [5.57, 1.89, 3.21], [4.7, 1.27, 5.95], [7.73, 6.55, 8.17], [3.37, 7.9, 7.27], [10.47, 6.92, 7.37], [3.7, 10.31, 3.23], [3.77, 5.77, 5.55], [0.61, 3.16, 1.0], [6.94, 3.4, 6.54], [5.74, 8.62, 1.86], [3.33, 7.7, 2.07], [9.87, 6.0, 4.95], [6.36, 3.89, 9.25], [5.86, 1.42, 8.46], [2.94, 2.82, 4.03], [9.41, 1.44, 2.45], [0.9, 0.88, 3.99], [4.65, 7.85, 4.66], [2.28, 1.69, 7.05], [3.02, 2.66, 1.62], [10.36, 6.57, 9.97], [5.05, 5.87, 10.52], [0.72, 9.18, 5.96], [3.98, 2.4, 9.58], [10.42, 8.85, 3.53], [10.44, 2.35, 6.11], [5.03, 3.81, 4.69], [1.3, 0.62, 1.65], [10.44, 0.29, 7.58], [5.2, 6.03, 8.02], [9.81, 0.76, 10.38], [6.06, 8.66, 6.79], [9.04, 4.37, 9.46], [6.52, 4.47, 2.83]], "Ti": [[5.0, 0.61, 4.27], [10.32, 5.21, 8.63], [7.54, 9.59, 5.7], [2.33, 2.98, 10.45], [10.25, 10.25, 2.42], [5.77, 1.84, 10.35], [5.99, 9.95, 8.27], [6.95, 9.59, 0.97], [1.58, 2.29, 2.89], [4.11, 9.43, 1.74], [4.64, 4.56, 9.0], [3.41, 8.62, 8.98], [0.75, 2.11, 7.82], [7.89, 3.57, 8.1], [8.86, 0.28, 8.83], [4.78, 7.22, 6.43], [8.55, 6.5, 6.57], [4.59, 3.45, 2.77], [3.51, 6.79, 3.79], [3.26, 6.15, 0.86], [3.31, 4.01, 5.66], [0.23, 7.69, 4.85], [9.35, 2.28, 0.93], [6.46, 6.76, 9.61], [7.07, 4.26, 1.08], [0.24, 8.73, 7.76], [10.3, 4.16, 5.27], [4.11, 1.62, 7.62], [0.05, 4.89, 1.99], [1.34, 10.37, 10.51], [0.02, 0.5, 5.55]]}}, "density": {"method": "The volume that VASP's r²SCAN+rVV10 gave after the learned potential's quench.", "known_error": "It was 4% from the measured density (root mean square) in 45 oxide glasses and dense films.", "g_per_cm3": 3.9}, "thermal_conductivity": {"method": "Calculated by the harmonic theory of Allen and Feldman, in r²SCAN+rVV10 without spin, by our plane-wave PAW DFT code. That relaxed the cell's atoms again at its volume, to 0.003 eV/Å, and found its force constants by perturbation theory, at 500 eV and Γ. They were interpolated to 4×4×4 wavevectors, with the long-ranged forces of the Born charges. A mode's diffusivity sums its couplings to the others by the heat flux, and we gave that sum's delta function a Gaussian's standard deviation of 1.2 meV, which is four spacings of the lower half of the modes. The modes have Bose–Einstein statistics, and the structure is frozen at every temperature. Anharmonicity, the long free paths of sound waves, any electrons' heat and a film's interfaces are left out.", "known_error": "It usually reads low, and it failed its check on films. For about 55 bulk oxide glasses at room temperature, it gave a median 0.8 of the measured value, and 0.65 to 1.1 for eight in ten. About a quarter of those were measured as diffusivities, which we multiplied by our own heat capacities. For 19 oxide and nitride films the median was 0.8 too, but that range was 0.5 to 1.6, and it predicted the changes between one laboratory's films no better than assuming none. In–Zn and In–Ga–Zn oxides read 0.45 to 0.75, and no oxide of Hf or Zr could be checked. Other temperatures are nearly unchecked, and the cold values can be much lower still, as Si₃N₄'s was at 100 K.", "cautions": ["Some of these results are doubtful; see the notes after them."], "at_300_k_w_per_m_k": 1.2, "along_x_y_and_z_at_300_k_w_per_m_k": [1.26, 1.19, 1.13], "by_temperature_w_per_m_k": {"100 K": 0.547, "150 K": 0.799, "200 K": 0.979, "250 K": 1.11, "300 K": 1.2, "400 K": 1.31, "500 K": 1.37, "600 K": 1.41}, "notes_on_the_results": {"cautions": ["In this cell, some interpolated modes away from Γ are imaginary, and are left out."]}}, "dielectric_response": {"method": "Perturbation theory in r²SCAN+rVV10 by our DFT code, on a shifted 2×2×2 mesh, with the ions' part from the harmonic modes at Γ. One soft mode can dominate that part in a cell.", "known_error": "These weren't themselves checked against measurements. In 356 oxide cells both constants were a median 2% above those of a method in VASP, whose static constant erred by about 25% against measured oxides. That one was 1.6 to 1.8 times too high for five of nine films with much La or Zr, and only 0.4 to 0.6 of the four highest measured constants, those of Nb₂O₅, SrTa₂O₆, LaLuO₃ and a bismuth borate.", "electronic_dielectric_constant": 5.56, "static_dielectric_constant": 36.0, "mean_born_charges_e": {"Nb": 6.41, "O": -2.71, "Ti": 5.45}}, "run_times": ["r²SCAN+rVV10 relaxation, perturbation theory with a field and Allen–Feldman sums in our DFT code (100 atoms): 568 s on 16 vCPUs (AMD EPYC)."]}